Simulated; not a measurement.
{"formula": "CoPd2F9", "space_group": "C2", "property": "magnetocrystalline anisotropy and orbital moments", "method": {"name": "r²SCAN with spin–orbit coupling, by second variation with a local stand-in for r²SCAN's exchange–correlation kernel in the spins' response", "program": "dft", "known_error": "On insulators with first-row d³ or high-spin d⁵ ions in our tests, it missed the measured anisotropy by up to 0.35 meV per magnetic atom."}, "notes": ["The finest k-mesh has 2,304 points, with 91 empty bands and a smearing of 0.1 eV.", "An element's sites are numbered as they come in the structure.", "The remaining notes are on the crystal's structure and ground state.", "r²SCAN+U can choose the wrong magnetic order, or give one to a crystal that really has none.", "With a U, an order of the d orbitals can distort a crystal far more than it really does."], "caution": "Some of these results are doubtful; see the notes after them.", "values": {"anisotropy_constant_MJ_per_m3": null}, "structure": {"cell": {"a": 8.57, "b": 4.865, "c": 7.201, "beta": 90.03}, "sites": [["Co", "2a", 0, 0, 0], ["Pd", "4c", 0.1722, 0.5047, 0.3358], ["F", "2b", 0, 0.6448, 0.5], ["F", "4c", 0.0253, 0.3266, 0.1736], ["F", "4c", 0.1543, 0.8574, 0.8208], ["F", "4c", 0.1619, 0.823, 0.1774], ["F", "4c", 0.171, 0.1743, 0.4986]], "relaxed_in": "r²SCAN+U (U = 2.3 eV on Co)", "starting_structure": "a calculated one, made by putting other elements into a structure from the Materials Project or the Crystallography Open Database and relaxing it with the learned potential PET-OMat"}, "ground_state": {"method": "r²SCAN+U", "program": "dft", "energy_above_hull_meV_per_atom": 67, "magnetic_order": "ferrimagnetic"}, "notes_on_the_results": {"notes": ["None of the figures below is given as a value, since r²SCAN loses the gap that the crystal has in its ground state.", "Spin–orbit coupling is added to the collinear state by second variation. In r²SCAN the spin moments within atomic spheres are Co 2.69, Pd −0.38 μB. This calculation leaves out the U, so its moments and gap differ from the ground state's. The net spin moment gives μ₀M = 0.16 T. The magnetic atoms are taken to be those of Co.", "The easiest direction comes out as [1 0 −0.63]. Spins along b cost 0.217 meV per magnetic atom more, and along [0.44 0 1], the hardest, 0.250. The barrier between the first two is K = 0.232 MJ/m³, to within about 0.008 from the k-points and their smearing.", "Orbital moments within atomic spheres, in second variation, with the spins along [1 0 −0.63] and then along b, and positive where parallel to the atom's spin: Co 0.088 and 0.074; Pd 0.021 and 0.048; F3 0.000 and −0.002 μB.", "The remaining notes are on the crystal's structure and ground state.", "The crystal's relaxation began in space group P321 with 12 atoms in the primitive cell, and didn't keep that symmetry.", "The gap depends on the magnetic order: on the k-points of the final runs in r²SCAN+U, an order with opposed spins at +5.0 meV per Co has a gap about 0.4 eV wider than the given order's.", "The crystal has moments on Pd, which has no U, and in our tests on such compounds so narrow a gap in r²SCAN+U was typically a seventh of HSE06's."]}, "run_times": {"this_property": ["r²SCAN single point with force-theorem magnetic anisotropy, 3 runs (12 atoms, spin-polarised): from 49 s (108 k-points) to 5.3 min (288 k-points, 2,304-point k-mesh for the non-self-consistent bands) on 16 vCPUs (AMD EPYC), summing to 8.2 min.", "pymatgen, Ewald sums of magnetic dipoles: 2 s on 4 vCPUs (Intel Xeon).", "Together these used 2.2 vCPU-hours."]}}